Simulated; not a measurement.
{"material": "amorphous Hf₀.₈Nb₀.₂O₂.₁ on 4H-SiC", "family": "amorphous insulators on GaN and silicon carbide", "design": {"channel": "4H-SiC", "host": "Hf", "guest": "Nb", "share": 0.2, "nitrogen": 0}, "what": "one periodic stack of partly crystallised Hf₀.₈Nb₀.₂O₂.₁ and 4H-SiC(0001), with two interfaces", "formula": "Hf24Nb6C120H24O75Si120", "method": "Quenched from the melt with the learned potential PET-MAD, and partly relaxed in r²SCAN with the channel's inner planes held. The barriers use this stack's line-up, HSE06 edges for the channel, and dielectric-dependent PBE0 edges for the vibrating glass. The channel is two mirrored halves, whose backs are capped with hydrogen and face each other across a gap.", "check_against_measurements": {"summary": "Barriers for holes were compared with 18 photoemission values from three groups, mostly of simple oxides on GaN. A change of insulator within one group's values was 0.63 eV off, against 1.03 eV for predicting no change, but among the metal oxides alone it was hardly better than predicting no change. Barriers for electrons failed the same check (1.6 eV off, no better than no change), and oxynitrides, the interface's own dipole and the other properties are unchecked.", "properties": {"barrier for holes": {"bar": "missed, with an error in a change of 0.63 eV, where 0.5 was allowed and predicting no change gives 1.03", "least_change_taken_as_resolved": "0.65 eV"}}, "failed": {"barrier for electrons": "an error in a change of 1.63 eV, against a bar of 0.50 and 1.60 for predicting no change"}}, "known_limit": "Against 12 measured cases on GaN and SiC, ten of this method's conduction edges were within about 0.8 eV, as often high as low. MgO's was about 3 eV too low, and that of an oxide of Al and Ti 1.5 eV too high. So a change in the barrier for electrons between insulators was no better than predicting none.", "caveats": ["By our own rule, a cell is partly crystallised if its cations' strongest Bragg peak is over half a perfect crystal's. Glassy ones have 0.15 to 0.4 of it, and some lie between.", "The hybrid's gaps of these glasses can miss those of real films by about 2 eV either way. Silica's is 9.9 eV against a measured 8.9 (Afanas'ev and Stesmans, 2000), and MgO's barriers on GaN are 2.3 eV for holes and 0.1 for electrons, against a measured 1.2 and 2.8 (Supardan and colleagues, 2019)."], "against_photoemission": "This very pair wasn't compared. In the check's HfO₂ on 4H-SiC, the insulator's conduction edge over the channel's valence edge is 0.23 eV above one group's measured value, and the barrier for holes is 0.57 eV above one group's measured value. This design may miss by another amount.", "quench_ps": 13.8, "partly_crystallised": true, "strongest_bragg_peak_of_the_cations": 0.505, "barriers_ev": {"electrons": -0.202, "holes": 2.613}, "r2scan_gap_at_one_k_point_ev": 1.646, "largest_force_left_ev_angstrom": 0.08, "structure_from_learned_potential": {"lattice_angstrom": [[9.228, 5.328, 0.0], [-9.228, 5.328, 0.0], [0.0, 0.0, 43.628]], "sites_fractional": [["Si", 0.007, 0.5062, 0.6303], ["Si", 0.1695, 0.8356, 0.6288], ["Si", 0.0059, 0.0049, 0.629], ["Si", 0.17, 0.3374, 0.6284], ["Si", 0.3398, 0.6695, 0.628], ["Si", 0.3355, 0.1668, 0.6264], ["Si", 0.5011, 0.4989, 0.6275], ["Si", 0.6711, 0.8348, 0.6282], ["Si", 0.5058, 0.0026, 0.6292], ["Si", 0.6675, 0.334, 0.6296], ["Si", 0.8357, 0.6693, 0.6295], ["Si", 0.8396, 0.1689, 0.6289], ["C", 0.1714, 0.6692, 0.6142], ["C", 0.3372, 0.9997, 0.6141], ["C", 0.1694, 0.1707, 0.6135], ["C", 0.3362, 0.5012, 0.6136], ["C", 0.5047, 0.8359, 0.614], ["C", 0.5033, 0.335, 0.613], ["C", 0.6686, 0.6669, 0.6143], ["C", 0.8372, 0.0018, 0.6141], ["C", 0.6719, 0.1697, 0.6147], ["C", 0.8371, 0.502, 0.6157], ["C", 0.002, 0.8358, 0.6144], ["C", 0.0032, 0.3377, 0.6148], ["Si", 0.1672, 0.6669, 0.5709], ["Si", 0.334, 0.9994, 0.5707], ["Si", 0.1667, 0.1674, 0.5704], ["Si", 0.3335, 0.4998, 0.5704], ["Si", 0.5006, 0.8339, 0.5707], ["Si", 0.5008, 0.3338, 0.5703], ["Si", 0.6672, 0.6667, 0.5707], ["Si", 0.8339, 0.0002, 0.5707], ["Si", 0.6676, 0.1673, 0.571], ["Si", 0.8342, 0.5003, 0.5714], ["Si", 0.0001, 0.8337, 0.571], ["Si", 0.0002, 0.3343, 0.571], ["C", 0.1667, 0.5, 0.5561], ["C", 0.3333, 0.8333, 0.5561], ["C", 0.1667, 1.0, 0.5561], ["C", 0.3333, 0.3333, 0.5561], ["C", 0.5, 0.6667, 0.5561], ["C", 0.5, 0.1667, 0.5561], ["C", 0.6667, 0.5, 0.5561], ["C", 0.8333, 0.8333, 0.5561], ["C", 0.6667, 1.0, 0.5561], ["C", 0.8333, 0.3333, 0.5561], ["C", 0.0, 0.6667, 0.5561], ["C", 0.0, 0.1667, 0.5561], ["Si", 0.1667, 0.5, 0.5127], ["Si", 0.3333, 0.8333, 0.5127], ["Si", 0.1667, 1.0, 0.5127], ["Si", 0.3333, 0.3333, 0.5127], ["Si", 0.5, 0.6667, 0.5127], ["Si", 0.5, 0.1667, 0.5127], ["Si", 0.6667, 0.5, 0.5127], ["Si", 0.8333, 0.8333, 0.5127], ["Si", 0.6667, 1.0, 0.5127], ["Si", 0.8333, 0.3333, 0.5127], ["Si", 0.0, 0.6667, 0.5127], ["Si", 0.0, 0.1667, 0.5127], ["C", 0.1667, 0.6667, 0.4983], ["C", 0.3333, 0.0, 0.4983], ["C", 0.1667, 0.1667, 0.4983], ["C", 0.3333, 0.5, 0.4983], ["C", 0.5, 0.8333, 0.4983], ["C", 0.5, 0.3333, 0.4983], ["C", 0.6667, 0.6667, 0.4983], ["C", 0.8333, 0.0, 0.4983], ["C", 0.6667, 0.1667, 0.4983], ["C", 0.8333, 0.5, 0.4983], ["C", 0.0, 0.8333, 0.4983], ["C", 0.0, 0.3333, 0.4983], ["Si", 0.1667, 0.6667, 0.455], ["Si", 0.3333, 0.0, 0.455], ["Si", 0.1667, 0.1667, 0.455], ["Si", 0.3333, 0.5, 0.455], ["Si", 0.5, 0.8333, 0.455], ["Si", 0.5, 0.3333, 0.455], ["Si", 0.6667, 0.6667, 0.455], ["Si", 0.8333, 0.0, 0.455], ["Si", 0.6667, 0.1667, 0.455], ["Si", 0.8333, 0.5, 0.455], ["Si", 0.0, 0.8333, 0.455], ["Si", 0.0, 0.3333, 0.455], ["C", 1.0, 0.5, 0.4407], ["C", 0.1667, 0.8333, 0.4407], ["C", 0.0, 0.0, 0.4407], ["C", 0.1667, 0.3333, 0.4407], ["C", 0.3333, 0.6667, 0.4407], ["C", 0.3333, 0.1667, 0.4407], ["C", 0.5, 0.5, 0.4407], ["C", 0.6667, 0.8333, 0.4407], ["C", 0.5, 1.0, 0.4407], ["C", 0.6667, 0.3333, 0.4407], ["C", 0.8333, 0.6667, 0.4407], ["C", 0.8333, 0.1667, 0.4407], ["Si", 1.0, 0.5, 0.3973], ["Si", 0.1667, 0.8333, 0.3973], ["Si", 0.0, 0.0, 0.3973], ["Si", 0.1667, 0.3333, 0.3973], ["Si", 0.3333, 0.6667, 0.3973], ["Si", 0.3333, 0.1667, 0.3973], ["Si", 0.5, 0.5, 0.3973], ["Si", 0.6667, 0.8333, 0.3973], ["Si", 0.5, 1.0, 0.3973], ["Si", 0.6667, 0.3333, 0.3973], ["Si", 0.8333, 0.6667, 0.3973], ["Si", 0.8333, 0.1667, 0.3973], ["C", 0.1667, 0.6667, 0.3828], ["C", 0.3333, 0.0, 0.3828], ["C", 0.1667, 0.1667, 0.3828], ["C", 0.3333, 0.5, 0.3828], ["C", 0.5, 0.8333, 0.3828], ["C", 0.5, 0.3333, 0.3828], ["C", 0.6667, 0.6667, 0.3828], ["C", 0.8333, 0.0, 0.3828], ["C", 0.6667, 0.1667, 0.3828], ["C", 0.8333, 0.5, 0.3828], ["C", 0.0, 0.8333, 0.3828], ["C", 0.0, 0.3333, 0.3828], ["H", 0.1667, 0.6667, 0.3583], ["H", 0.3333, 0.0, 0.3583], ["H", 0.1667, 0.1667, 0.3583], ["H", 0.3333, 0.5, 0.3583], ["H", 0.5, 0.8333, 0.3583], ["H", 0.5, 0.3333, 0.3583], ["H", 0.6667, 0.6667, 0.3583], ["H", 0.8333, 0.0, 0.3583], ["H", 0.6667, 0.1667, 0.3583], ["H", 0.8333, 0.5, 0.3583], ["H", 0.0, 0.8333, 0.3583], ["H", 0.0, 0.3333, 0.3583], ["Si", 0.9957, 0.499, 0.9993], ["Si", 0.1621, 0.8353, 0.9998], ["Si", 0.9967, 0.9998, 0.9999], ["Si", 0.1649, 0.3339, 0.9999], ["Si", 0.3322, 0.6638, 0.9995], ["Si", 0.3318, 0.1673, 0.0005], ["Si", 0.4925, 0.4963, 0.9985], ["Si", 0.6636, 0.8343, 0.9996], ["Si", 0.4946, 0.9955, 0.0005], ["Si", 0.666, 0.3371, 0.9995], ["Si", 0.8326, 0.667, 0.9999], ["Si", 0.8327, 0.1664, 0.9993], ["C", 0.1646, 0.6669, 0.0127], ["C", 0.3305, 0.9994, 0.0148], ["C", 0.1643, 0.167, 0.014], ["C", 0.3303, 0.4985, 0.0147], ["C", 0.4968, 0.8314, 0.0149], ["C", 0.4989, 0.3343, 0.014], ["C", 0.6632, 0.6648, 0.0126], ["C", 0.8307, 0.9998, 0.0143], ["C", 0.6638, 0.1665, 0.0128], ["C", 0.8323, 0.5012, 0.0146], ["C", 0.9965, 0.8332, 0.0148], ["C", 0.9986, 0.3341, 0.0143], ["Si", 0.1664, 0.6667, 0.057], ["Si", 0.3328, 0.9997, 0.0578], ["Si", 0.1661, 0.1668, 0.0575], ["Si", 0.3329, 0.4997, 0.0577], ["Si", 0.4994, 0.8329, 0.0578], ["Si", 0.5, 0.3338, 0.0574], ["Si", 0.6659, 0.6661, 0.0569], ["Si", 0.8329, 1.0, 0.0575], ["Si", 0.6662, 0.1667, 0.0571], ["Si", 0.8333, 0.5003, 0.0577], ["Si", 0.9993, 0.8332, 0.0578], ["Si", 1.0, 0.3336, 0.0575], ["C", 0.1667, 0.5, 0.072], ["C", 0.3333, 0.8333, 0.072], ["C", 0.1667, 1.0, 0.072], ["C", 0.3333, 0.3333, 0.072], ["C", 0.5, 0.6667, 0.072], ["C", 0.5, 0.1667, 0.072], ["C", 0.6667, 0.5, 0.072], ["C", 0.8333, 0.8333, 0.072], ["C", 0.6667, 1.0, 0.072], ["C", 0.8333, 0.3333, 0.072], ["C", 0.0, 0.6667, 0.072], ["C", 0.0, 0.1667, 0.072], ["Si", 0.1667, 0.5, 0.1154], ["Si", 0.3333, 0.8333, 0.1154], ["Si", 0.1667, 1.0, 0.1154], ["Si", 0.3333, 0.3333, 0.1154], ["Si", 0.5, 0.6667, 0.1154], ["Si", 0.5, 0.1667, 0.1154], ["Si", 0.6667, 0.5, 0.1154], ["Si", 0.8333, 0.8333, 0.1154], ["Si", 0.6667, 1.0, 0.1154], ["Si", 0.8333, 0.3333, 0.1154], ["Si", 0.0, 0.6667, 0.1154], ["Si", 0.0, 0.1667, 0.1154], ["C", 0.1667, 0.6667, 0.1299], ["C", 0.3333, 0.0, 0.1299], ["C", 0.1667, 0.1667, 0.1299], ["C", 0.3333, 0.5, 0.1299], ["C", 0.5, 0.8333, 0.1299], ["C", 0.5, 0.3333, 0.1299], ["C", 0.6667, 0.6667, 0.1299], ["C", 0.8333, 0.0, 0.1299], ["C", 0.6667, 0.1667, 0.1299], ["C", 0.8333, 0.5, 0.1299], ["C", 0.0, 0.8333, 0.1299], ["C", 0.0, 0.3333, 0.1299], ["Si", 0.1667, 0.6667, 0.1731], ["Si", 0.3333, 0.0, 0.1731], ["Si", 0.1667, 0.1667, 0.1731], ["Si", 0.3333, 0.5, 0.1731], ["Si", 0.5, 0.8333, 0.1731], ["Si", 0.5, 0.3333, 0.1731], ["Si", 0.6667, 0.6667, 0.1731], ["Si", 0.8333, 0.0, 0.1731], ["Si", 0.6667, 0.1667, 0.1731], ["Si", 0.8333, 0.5, 0.1731], ["Si", 0.0, 0.8333, 0.1731], ["Si", 0.0, 0.3333, 0.1731], ["C", 1.0, 0.5, 0.1874], ["C", 0.1667, 0.8333, 0.1874], ["C", 0.0, 0.0, 0.1874], ["C", 0.1667, 0.3333, 0.1874], ["C", 0.3333, 0.6667, 0.1874], ["C", 0.3333, 0.1667, 0.1874], ["C", 0.5, 0.5, 0.1874], ["C", 0.6667, 0.8333, 0.1874], ["C", 0.5, 1.0, 0.1874], ["C", 0.6667, 0.3333, 0.1874], ["C", 0.8333, 0.6667, 0.1874], ["C", 0.8333, 0.1667, 0.1874], ["Si", 1.0, 0.5, 0.2308], ["Si", 0.1667, 0.8333, 0.2308], ["Si", 0.0, 0.0, 0.2308], ["Si", 0.1667, 0.3333, 0.2308], ["Si", 0.3333, 0.6667, 0.2308], ["Si", 0.3333, 0.1667, 0.2308], ["Si", 0.5, 0.5, 0.2308], ["Si", 0.6667, 0.8333, 0.2308], ["Si", 0.5, 1.0, 0.2308], ["Si", 0.6667, 0.3333, 0.2308], ["Si", 0.8333, 0.6667, 0.2308], ["Si", 0.8333, 0.1667, 0.2308], ["C", 0.1667, 0.6667, 0.2453], ["C", 0.3333, 0.0, 0.2453], ["C", 0.1667, 0.1667, 0.2453], ["C", 0.3333, 0.5, 0.2453], ["C", 0.5, 0.8333, 0.2453], ["C", 0.5, 0.3333, 0.2453], ["C", 0.6667, 0.6667, 0.2453], ["C", 0.8333, 0.0, 0.2453], ["C", 0.6667, 0.1667, 0.2453], ["C", 0.8333, 0.5, 0.2453], ["C", 0.0, 0.8333, 0.2453], ["C", 0.0, 0.3333, 0.2453], ["H", 0.1667, 0.6667, 0.2698], ["H", 0.3333, 0.0, 0.2698], ["H", 0.1667, 0.1667, 0.2698], ["H", 0.3333, 0.5, 0.2698], ["H", 0.5, 0.8333, 0.2698], ["H", 0.5, 0.3333, 0.2698], ["H", 0.6667, 0.6667, 0.2698], ["H", 0.8333, 0.0, 0.2698], ["H", 0.6667, 0.1667, 0.2698], ["H", 0.8333, 0.5, 0.2698], ["H", 0.0, 0.8333, 0.2698], ["H", 0.0, 0.3333, 0.2698], ["Hf", 0.7445, 0.0403, 0.8126], ["O", 0.8374, 0.6711, 0.6675], ["O", 0.5078, 0.5182, 0.8495], ["O", 0.156, 0.8269, 0.6658], ["O", 0.9326, 0.0073, 0.7989], ["Hf", 0.3333, 0.0603, 0.8227], ["O", 0.7196, 0.1147, 0.8551], ["O", 0.1556, 0.8524, 0.9624], ["O", 0.5021, 0.1452, 0.9097], ["Hf", 0.5818, 0.6631, 0.6987], ["O", 0.8102, 0.8381, 0.9047], ["O", 0.8782, 0.7614, 0.7835], ["O", 0.2169, 0.4095, 0.8285], ["O", 0.1596, 0.9544, 0.906], ["Nb", 0.8766, 0.9175, 0.755], ["O", 0.9624, 0.204, 0.8338], ["O", 0.7088, 0.1819, 0.7277], ["O", 0.982, 0.1916, 0.8989], ["O", 0.3766, 0.6733, 0.7992], ["O", 0.0398, 0.347, 0.7194], ["O", 0.7229, 0.3688, 0.7714], ["O", 0.8857, 0.5397, 0.7305], ["O", 0.6483, 0.329, 0.6669], ["Hf", 0.0017, 0.6956, 0.6945], ["O", 0.5741, 0.8404, 0.7172], ["O", 0.8478, 0.1765, 0.9623], ["O", 0.4459, 0.2391, 0.7897], ["O", 0.0277, 0.528, 0.6687], ["Nb", 0.5421, 0.0861, 0.8733], ["Hf", 0.7261, 0.5627, 0.7575], ["Nb", 0.1882, 0.582, 0.8132], ["Hf", 0.4969, 0.8179, 0.9339], ["O", 0.4739, 0.9736, 0.9625], ["Hf", 0.2814, 0.1833, 0.7536], ["O", 0.2902, 0.323, 0.8989], ["Nb", 0.9358, 0.8593, 0.8292], ["O", 0.4639, 0.4791, 0.9614], ["O", 0.9822, 0.6726, 0.909], ["Hf", 0.8943, 0.3645, 0.7466], ["O", 0.1516, 0.6253, 0.8523], ["Hf", 0.3301, 0.0147, 0.9361], ["O", 0.5278, 0.0074, 0.6665], ["Hf", 0.4808, 0.7608, 0.7579], ["O", 0.6868, 0.8859, 0.7743], ["O", 0.0208, 0.027, 0.6661], ["Hf", 0.5713, 0.1608, 0.7644], ["O", 0.3477, 0.659, 0.6654], ["Hf", 0.8121, 0.009, 0.8817], ["O", 0.8482, 0.1874, 0.7776], ["Hf", 0.1657, 0.7818, 0.8814], ["Hf", 0.6512, 0.6461, 0.8784], ["O", 0.1764, 0.4855, 0.9137], ["O", 0.2654, 0.2536, 0.7119], ["O", 0.6211, 0.9628, 0.9015], ["O", 0.2306, 0.9975, 0.7794], ["Hf", 0.4199, 0.4092, 0.8118], ["Hf", 0.6828, 0.0282, 0.695], ["O", 0.6817, 0.3654, 0.9621], ["Hf", 0.0575, 0.2471, 0.7923], ["O", 0.7521, 0.7405, 0.731], ["O", 0.2685, 0.3387, 0.7763], ["Hf", 0.9726, 0.8462, 0.932], ["Nb", 0.3295, 0.4646, 0.9281], ["O", 0.3876, 0.5883, 0.7251], ["O", 0.3395, 0.1684, 0.6631], ["O", 0.9784, 0.4874, 0.9614], ["O", 0.1677, 0.6725, 0.7207], ["O", 0.3345, 0.163, 0.9633], ["O", 0.4881, 0.6444, 0.9086], ["O", 0.8509, 0.1611, 0.6669], ["O", 0.258, 0.1933, 0.8338], ["O", 0.0574, 0.436, 0.7824], ["O", 0.1303, 0.6994, 0.7918], ["O", 0.3667, 0.9339, 0.8557], ["O", 0.1632, 0.3481, 0.6666], ["O", 0.9904, 0.9897, 0.9627], ["O", 0.6783, 0.5135, 0.9054], ["O", 0.5131, 0.207, 0.8479], ["O", 0.7346, 0.8762, 0.8433], ["O", 0.4995, 0.4944, 0.666], ["Hf", 0.2059, 0.5321, 0.697], ["O", 0.8557, 0.0176, 0.7184], ["O", 0.8462, 0.6693, 0.9614], ["Hf", 0.1358, 0.2391, 0.8635], ["O", 0.0017, 0.0153, 0.8608], ["O", 0.5855, 0.4833, 0.721], ["O", 0.1643, 0.3421, 0.9616], ["Hf", 0.9878, 0.3271, 0.9335], ["Hf", 0.1872, 0.8169, 0.7548], ["O", 0.1206, 0.8802, 0.838], ["O", 0.5682, 0.5491, 0.7836], ["O", 0.6716, 0.8313, 0.666], ["Hf", 0.0539, 0.1714, 0.6982], ["O", 0.4049, 0.8962, 0.7543], ["O", 0.6516, 0.8399, 0.9626], ["O", 0.05, 0.8511, 0.7284], ["O", 0.445, 0.1717, 0.7304], ["O", 0.561, 0.0501, 0.8023], ["Hf", 0.4809, 0.3051, 0.6924], ["O", 0.0618, 0.1099, 0.7516], ["Nb", 0.8072, 0.4907, 0.9305], ["O", 0.8274, 0.6917, 0.8502], ["O", 0.3435, 0.6571, 0.962], ["O", 0.321, 0.829, 0.9121], ["O", 0.8428, 0.3625, 0.9098]]}, "structure_after_r2scan": {"lattice_angstrom": [[9.228, 5.328, 0.0], [-9.228, 5.328, 0.0], [0.0, 0.0, 43.628]], "sites_fractional": [["Si", 0.0058, 0.5051, 0.6299], ["Si", 0.1683, 0.8346, 0.6286], ["Si", 0.0051, 0.004, 0.6286], ["Si", 0.1689, 0.3361, 0.6281], ["Si", 0.3384, 0.6681, 0.6277], ["Si", 0.3346, 0.166, 0.6264], ["Si", 0.5001, 0.498, 0.6274], ["Si", 0.6699, 0.8335, 0.628], ["Si", 0.505, 0.0015, 0.6289], ["Si", 0.6667, 0.3329, 0.6292], ["Si", 0.8345, 0.6682, 0.6291], ["Si", 0.8386, 0.1677, 0.6286], ["C", 0.1707, 0.6686, 0.6142], ["C", 0.3363, 0.9991, 0.6142], ["C", 0.1689, 0.1698, 0.6134], ["C", 0.3353, 0.5002, 0.6136], ["C", 0.5036, 0.8347, 0.614], ["C", 0.5024, 0.3341, 0.6131], ["C", 0.6677, 0.666, 0.6143], ["C", 0.8362, 0.0005, 0.6141], ["C", 0.6712, 0.1688, 0.6146], ["C", 0.8362, 0.5011, 0.6156], ["C", 0.0011, 0.835, 0.6143], ["C", 0.0022, 0.3366, 0.6148], ["Si", 0.1672, 0.6669, 0.5708], ["Si", 0.3338, 0.9992, 0.5707], ["Si", 0.1667, 0.1674, 0.5704], ["Si", 0.3334, 0.4995, 0.5703], ["Si", 0.5004, 0.8337, 0.5706], ["Si", 0.5006, 0.3337, 0.5702], ["Si", 0.6669, 0.6665, 0.5706], ["Si", 0.8337, 0.9999, 0.5707], ["Si", 0.6675, 0.1671, 0.571], ["Si", 0.834, 0.5, 0.5713], ["Si", 0.9999, 0.8336, 0.5709], ["Si", 0.0, 0.3341, 0.5709], ["C", 0.1667, 0.5, 0.5561], ["C", 0.3333, 0.8333, 0.5561], ["C", 0.1667, 1.0, 0.5561], ["C", 0.3333, 0.3333, 0.5561], ["C", 0.5, 0.6667, 0.5561], ["C", 0.5, 0.1667, 0.5561], ["C", 0.6667, 0.5, 0.5561], ["C", 0.8333, 0.8333, 0.5561], ["C", 0.6667, 1.0, 0.5561], ["C", 0.8333, 0.3333, 0.5561], ["C", 0.0, 0.6667, 0.5561], ["C", 0.0, 0.1667, 0.5561], ["Si", 0.1667, 0.5, 0.5127], ["Si", 0.3333, 0.8333, 0.5127], ["Si", 0.1667, 1.0, 0.5127], ["Si", 0.3333, 0.3333, 0.5127], ["Si", 0.5, 0.6667, 0.5127], ["Si", 0.5, 0.1667, 0.5127], ["Si", 0.6667, 0.5, 0.5127], ["Si", 0.8333, 0.8333, 0.5127], ["Si", 0.6667, 1.0, 0.5127], ["Si", 0.8333, 0.3333, 0.5127], ["Si", 0.0, 0.6667, 0.5127], ["Si", 0.0, 0.1667, 0.5127], ["C", 0.1667, 0.6667, 0.4983], ["C", 0.3333, 0.0, 0.4983], ["C", 0.1667, 0.1667, 0.4983], ["C", 0.3333, 0.5, 0.4983], ["C", 0.5, 0.8333, 0.4983], ["C", 0.5, 0.3333, 0.4983], ["C", 0.6667, 0.6667, 0.4983], ["C", 0.8333, 0.0, 0.4983], ["C", 0.6667, 0.1667, 0.4983], ["C", 0.8333, 0.5, 0.4983], ["C", 0.0, 0.8333, 0.4983], ["C", 0.0, 0.3333, 0.4983], ["Si", 0.1667, 0.6667, 0.455], ["Si", 0.3333, 0.0, 0.455], ["Si", 0.1667, 0.1667, 0.455], ["Si", 0.3333, 0.5, 0.455], ["Si", 0.5, 0.8333, 0.455], ["Si", 0.5, 0.3333, 0.455], ["Si", 0.6667, 0.6667, 0.455], ["Si", 0.8333, 0.0, 0.455], ["Si", 0.6667, 0.1667, 0.455], ["Si", 0.8333, 0.5, 0.455], ["Si", 0.0, 0.8333, 0.455], ["Si", 0.0, 0.3333, 0.455], ["C", 1.0, 0.5, 0.4407], ["C", 0.1667, 0.8333, 0.4407], ["C", 0.0, 0.0, 0.4407], ["C", 0.1667, 0.3333, 0.4407], ["C", 0.3333, 0.6667, 0.4407], ["C", 0.3333, 0.1667, 0.4407], ["C", 0.5, 0.5, 0.4407], ["C", 0.6667, 0.8333, 0.4407], ["C", 0.5, 1.0, 0.4407], ["C", 0.6667, 0.3333, 0.4407], ["C", 0.8333, 0.6667, 0.4407], ["C", 0.8333, 0.1667, 0.4407], ["Si", 1.0, 0.5, 0.3973], ["Si", 0.1667, 0.8333, 0.3973], ["Si", 0.0, 0.0, 0.3973], ["Si", 0.1667, 0.3333, 0.3973], ["Si", 0.3333, 0.6667, 0.3973], ["Si", 0.3333, 0.1667, 0.3973], ["Si", 0.5, 0.5, 0.3973], ["Si", 0.6667, 0.8333, 0.3973], ["Si", 0.5, 1.0, 0.3973], ["Si", 0.6667, 0.3333, 0.3973], ["Si", 0.8333, 0.6667, 0.3973], ["Si", 0.8333, 0.1667, 0.3973], ["C", 0.1667, 0.6667, 0.3828], ["C", 0.3333, 0.0, 0.3828], ["C", 0.1667, 0.1667, 0.3828], ["C", 0.3333, 0.5, 0.3828], ["C", 0.5, 0.8333, 0.3828], ["C", 0.5, 0.3333, 0.3828], ["C", 0.6667, 0.6667, 0.3828], ["C", 0.8333, 0.0, 0.3828], ["C", 0.6667, 0.1667, 0.3828], ["C", 0.8333, 0.5, 0.3828], ["C", 0.0, 0.8333, 0.3828], ["C", 0.0, 0.3333, 0.3828], ["H", 0.1667, 0.6667, 0.3583], ["H", 0.3333, 0.0, 0.3583], ["H", 0.1667, 0.1667, 0.3583], ["H", 0.3333, 0.5, 0.3583], ["H", 0.5, 0.8333, 0.3583], ["H", 0.5, 0.3333, 0.3583], ["H", 0.6667, 0.6667, 0.3583], ["H", 0.8333, 0.0, 0.3583], ["H", 0.6667, 0.1667, 0.3583], ["H", 0.8333, 0.5, 0.3583], ["H", 0.0, 0.8333, 0.3583], ["H", 0.0, 0.3333, 0.3583], ["Si", 0.9951, 0.4974, 0.9993], ["Si", 0.1616, 0.8338, 0.9997], ["Si", 0.9959, 0.998, 0.9998], ["Si", 0.1643, 0.3322, 0.0002], ["Si", 0.3316, 0.6622, 0.9995], ["Si", 0.3316, 0.1658, 0.0004], ["Si", 0.492, 0.4948, 0.9988], ["Si", 0.6633, 0.8333, 0.9995], ["Si", 0.4941, 0.9942, 0.0004], ["Si", 0.6652, 0.3353, 0.9998], ["Si", 0.8318, 0.6653, 0.9999], ["Si", 0.8321, 0.1647, 0.9994], ["C", 0.1641, 0.6656, 0.0125], ["C", 0.3302, 0.9981, 0.0146], ["C", 0.1639, 0.1653, 0.0138], ["C", 0.3297, 0.4972, 0.0148], ["C", 0.4964, 0.8303, 0.0147], ["C", 0.4982, 0.3327, 0.0141], ["C", 0.6629, 0.6638, 0.0125], ["C", 0.8305, 0.9985, 0.0142], ["C", 0.6633, 0.1649, 0.0127], ["C", 0.8318, 0.4998, 0.0146], ["C", 0.996, 0.8317, 0.0147], ["C", 0.9979, 0.3327, 0.0142], ["Si", 0.1663, 0.6664, 0.057], ["Si", 0.3327, 0.9994, 0.0577], ["Si", 0.166, 0.1664, 0.0574], ["Si", 0.3327, 0.4995, 0.0577], ["Si", 0.4992, 0.8326, 0.0577], ["Si", 0.4998, 0.3334, 0.0575], ["Si", 0.6658, 0.6659, 0.0569], ["Si", 0.8328, 0.9997, 0.0575], ["Si", 0.666, 0.1662, 0.0571], ["Si", 0.8332, 0.5001, 0.0577], ["Si", 0.9992, 0.8329, 0.0577], ["Si", 0.9998, 0.3334, 0.0575], ["C", 0.1667, 0.5, 0.072], ["C", 0.3333, 0.8333, 0.072], ["C", 0.1667, 1.0, 0.072], ["C", 0.3333, 0.3333, 0.072], ["C", 0.5, 0.6667, 0.072], ["C", 0.5, 0.1667, 0.072], ["C", 0.6667, 0.5, 0.072], ["C", 0.8333, 0.8333, 0.072], ["C", 0.6667, 1.0, 0.072], ["C", 0.8333, 0.3333, 0.072], ["C", 0.0, 0.6667, 0.072], ["C", 0.0, 0.1667, 0.072], ["Si", 0.1667, 0.5, 0.1154], ["Si", 0.3333, 0.8333, 0.1154], ["Si", 0.1667, 1.0, 0.1154], ["Si", 0.3333, 0.3333, 0.1154], ["Si", 0.5, 0.6667, 0.1154], ["Si", 0.5, 0.1667, 0.1154], ["Si", 0.6667, 0.5, 0.1154], ["Si", 0.8333, 0.8333, 0.1154], ["Si", 0.6667, 1.0, 0.1154], ["Si", 0.8333, 0.3333, 0.1154], ["Si", 0.0, 0.6667, 0.1154], ["Si", 0.0, 0.1667, 0.1154], ["C", 0.1667, 0.6667, 0.1299], ["C", 0.3333, 0.0, 0.1299], ["C", 0.1667, 0.1667, 0.1299], ["C", 0.3333, 0.5, 0.1299], ["C", 0.5, 0.8333, 0.1299], ["C", 0.5, 0.3333, 0.1299], ["C", 0.6667, 0.6667, 0.1299], ["C", 0.8333, 0.0, 0.1299], ["C", 0.6667, 0.1667, 0.1299], ["C", 0.8333, 0.5, 0.1299], ["C", 0.0, 0.8333, 0.1299], ["C", 0.0, 0.3333, 0.1299], ["Si", 0.1667, 0.6667, 0.1731], ["Si", 0.3333, 0.0, 0.1731], ["Si", 0.1667, 0.1667, 0.1731], ["Si", 0.3333, 0.5, 0.1731], ["Si", 0.5, 0.8333, 0.1731], ["Si", 0.5, 0.3333, 0.1731], ["Si", 0.6667, 0.6667, 0.1731], ["Si", 0.8333, 0.0, 0.1731], ["Si", 0.6667, 0.1667, 0.1731], ["Si", 0.8333, 0.5, 0.1731], ["Si", 0.0, 0.8333, 0.1731], ["Si", 0.0, 0.3333, 0.1731], ["C", 1.0, 0.5, 0.1874], ["C", 0.1667, 0.8333, 0.1874], ["C", 0.0, 0.0, 0.1874], ["C", 0.1667, 0.3333, 0.1874], ["C", 0.3333, 0.6667, 0.1874], ["C", 0.3333, 0.1667, 0.1874], ["C", 0.5, 0.5, 0.1874], ["C", 0.6667, 0.8333, 0.1874], ["C", 0.5, 1.0, 0.1874], ["C", 0.6667, 0.3333, 0.1874], ["C", 0.8333, 0.6667, 0.1874], ["C", 0.8333, 0.1667, 0.1874], ["Si", 1.0, 0.5, 0.2308], ["Si", 0.1667, 0.8333, 0.2308], ["Si", 0.0, 0.0, 0.2308], ["Si", 0.1667, 0.3333, 0.2308], ["Si", 0.3333, 0.6667, 0.2308], ["Si", 0.3333, 0.1667, 0.2308], ["Si", 0.5, 0.5, 0.2308], ["Si", 0.6667, 0.8333, 0.2308], ["Si", 0.5, 1.0, 0.2308], ["Si", 0.6667, 0.3333, 0.2308], ["Si", 0.8333, 0.6667, 0.2308], ["Si", 0.8333, 0.1667, 0.2308], ["C", 0.1667, 0.6667, 0.2453], ["C", 0.3333, 0.0, 0.2453], ["C", 0.1667, 0.1667, 0.2453], ["C", 0.3333, 0.5, 0.2453], ["C", 0.5, 0.8333, 0.2453], ["C", 0.5, 0.3333, 0.2453], ["C", 0.6667, 0.6667, 0.2453], ["C", 0.8333, 0.0, 0.2453], ["C", 0.6667, 0.1667, 0.2453], ["C", 0.8333, 0.5, 0.2453], ["C", 0.0, 0.8333, 0.2453], ["C", 0.0, 0.3333, 0.2453], ["H", 0.1667, 0.6667, 0.2698], ["H", 0.3333, 0.0, 0.2698], ["H", 0.1667, 0.1667, 0.2698], ["H", 0.3333, 0.5, 0.2698], ["H", 0.5, 0.8333, 0.2698], ["H", 0.5, 0.3333, 0.2698], ["H", 0.6667, 0.6667, 0.2698], ["H", 0.8333, 0.0, 0.2698], ["H", 0.6667, 0.1667, 0.2698], ["H", 0.8333, 0.5, 0.2698], ["H", 0.0, 0.8333, 0.2698], ["H", 0.0, 0.3333, 0.2698], ["Hf", 0.7427, 0.0351, 0.8122], ["O", 0.8349, 0.6685, 0.6672], ["O", 0.5042, 0.5106, 0.8506], ["O", 0.1532, 0.8252, 0.6658], ["O", 0.9313, 0.0014, 0.7984], ["Hf", 0.3258, 0.0489, 0.8223], ["O", 0.7147, 0.108, 0.8545], ["O", 0.1549, 0.8504, 0.9622], ["O", 0.5003, 0.1413, 0.9091], ["Hf", 0.5803, 0.6606, 0.6987], ["O", 0.8068, 0.8327, 0.9044], ["O", 0.8783, 0.7558, 0.7832], ["O", 0.2129, 0.4004, 0.8292], ["O", 0.158, 0.9494, 0.9058], ["Nb", 0.8748, 0.9134, 0.7546], ["O", 0.9594, 0.1942, 0.8342], ["O", 0.7074, 0.1746, 0.7278], ["O", 0.9779, 0.1853, 0.8989], ["O", 0.3772, 0.6644, 0.7986], ["O", 0.0371, 0.3437, 0.719], ["O", 0.7203, 0.3608, 0.7707], ["O", 0.8901, 0.5375, 0.7311], ["O", 0.6477, 0.3274, 0.6667], ["Hf", 0.9991, 0.693, 0.6938], ["O", 0.5719, 0.8379, 0.7169], ["O", 0.8471, 0.1733, 0.9623], ["O", 0.4422, 0.2267, 0.7896], ["O", 0.0253, 0.5258, 0.6684], ["Nb", 0.5378, 0.0804, 0.8729], ["Hf", 0.7269, 0.5565, 0.7572], ["Nb", 0.19, 0.5758, 0.8135], ["Hf", 0.4966, 0.8153, 0.9342], ["O", 0.4723, 0.9706, 0.9623], ["Hf", 0.2803, 0.1809, 0.7534], ["O", 0.288, 0.3159, 0.8998], ["Nb", 0.9302, 0.8508, 0.829], ["O", 0.4633, 0.4759, 0.9616], ["O", 0.9799, 0.6673, 0.9093], ["Hf", 0.8928, 0.3576, 0.7471], ["O", 0.1547, 0.6227, 0.8523], ["Hf", 0.3291, 0.0122, 0.9362], ["O", 0.5268, 0.0055, 0.6662], ["Hf", 0.4761, 0.7618, 0.7573], ["O", 0.6848, 0.8801, 0.7735], ["O", 0.0196, 0.0256, 0.6658], ["Hf", 0.5664, 0.1532, 0.7638], ["O", 0.3446, 0.6564, 0.6653], ["Hf", 0.809, 0.0041, 0.8811], ["O", 0.8495, 0.1817, 0.7777], ["Hf", 0.1629, 0.7751, 0.882], ["Hf", 0.6473, 0.6375, 0.8798], ["O", 0.1757, 0.4813, 0.9139], ["O", 0.2641, 0.2527, 0.712], ["O", 0.6175, 0.957, 0.9008], ["O", 0.2226, 0.9911, 0.7791], ["Hf", 0.4206, 0.3973, 0.8132], ["Hf", 0.6811, 0.0246, 0.6942], ["O", 0.6797, 0.3614, 0.9623], ["Hf", 0.058, 0.2412, 0.7933], ["O", 0.7489, 0.7358, 0.7311], ["O", 0.2701, 0.3335, 0.7776], ["Hf", 0.9709, 0.8426, 0.932], ["Nb", 0.3282, 0.4596, 0.9288], ["O", 0.3855, 0.5872, 0.7253], ["O", 0.3378, 0.1677, 0.6632], ["O", 0.9773, 0.4841, 0.9613], ["O", 0.1685, 0.6737, 0.7199], ["O", 0.3348, 0.1605, 0.9632], ["O", 0.4853, 0.6392, 0.909], ["O", 0.8493, 0.1593, 0.6667], ["O", 0.2539, 0.1835, 0.8342], ["O", 0.057, 0.4294, 0.7829], ["O", 0.1341, 0.6936, 0.7916], ["O", 0.3634, 0.9269, 0.8554], ["O", 0.1623, 0.3456, 0.6664], ["O", 0.9896, 0.9863, 0.9624], ["O", 0.6764, 0.5065, 0.906], ["O", 0.5082, 0.1999, 0.8469], ["O", 0.7359, 0.8736, 0.8422], ["O", 0.4986, 0.4931, 0.666], ["Hf", 0.2035, 0.5305, 0.6967], ["O", 0.8547, 0.0116, 0.718], ["O", 0.8459, 0.6659, 0.9614], ["Hf", 0.134, 0.2308, 0.8642], ["O", 0.9993, 0.0077, 0.8609], ["O", 0.584, 0.4803, 0.7212], ["O", 0.1632, 0.339, 0.9618], ["Hf", 0.987, 0.3228, 0.9337], ["Hf", 0.1794, 0.8107, 0.7545], ["O", 0.1149, 0.8707, 0.8379], ["O", 0.574, 0.5308, 0.7857], ["O", 0.6699, 0.8295, 0.666], ["Hf", 0.0536, 0.1696, 0.6978], ["O", 0.3989, 0.8952, 0.7538], ["O", 0.652, 0.8385, 0.9624], ["O", 0.0431, 0.8476, 0.7282], ["O", 0.4432, 0.1687, 0.7299], ["O", 0.5586, 0.0393, 0.8012], ["Hf", 0.4809, 0.3029, 0.692], ["O", 0.061, 0.106, 0.7515], ["Nb", 0.8071, 0.4857, 0.9312], ["O", 0.8213, 0.6851, 0.8504], ["O", 0.343, 0.654, 0.9619], ["O", 0.3197, 0.8247, 0.912], ["O", 0.8422, 0.3582, 0.91]]}, "definitions": "The barrier for holes is the channel's valence edge less the insulator's, and that for electrons is the insulator's conduction edge less the channel's. By our own rule, the glass's valence edge passes over one filled level for every 20 anions, which in oxides usually puts it 0.2 to 0.7 eV under the highest, and with nitrogen can put it further. Its conduction edge passes over up to as many empty levels that are spread over fewer than ten atoms.", "run_times": ["r²SCAN and HSE06 on the channel's crystal (8 atoms): 8 s on 16 vCPUs (Intel Xeon).", "melt, quench and vibrations of the glass with PET-MAD, 6 runs (93 atoms): 2,270 to 2,633 s each on 4 vCPUs (AMD EPYC).", "r²SCAN relaxation of the glass in the DFT code, 6 runs (93 atoms): 191 to 855 s each on 16 vCPUs (AMD EPYC, Intel Xeon).", "levels of the glass in the DFT code, once with HSE06 and twice with dielectric-dependent PBE0, 6 runs (93 atoms): 351 to 581 s each on 16 vCPUs (AMD EPYC).", "melt and quench of the insulator on the channel with PET-MAD, 10 runs (273 atoms): 1,448 to 2,198 s each on 16 vCPUs (AMD EPYC).", "r²SCAN relaxation of the stack in the DFT code, 10 runs (369 atoms): 221 to 509 s each on 16 vCPUs (AMD EPYC, Intel Xeon)."]}